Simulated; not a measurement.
{"formula": "Ti4Co5Ni", "space_group": "P4/mmm", "property": "Bader charges", "method": {"name": "r²SCAN, with Bader's analysis of the density", "program": "our DFT code", "known_error": "In our tests on over 100 crystals, our DFT code's and VASP's mean charges of an element differed by 0.01 e in the median, and by about 0.3 e at most, in perchlorates, where our DFT code's match a calculation with all the electrons."}, "notes": ["Sites are numbered by element in the order of the structure's list, and are given only where an element's atoms differ by 0.05 e or more.", "A range is over the atoms of one site, which the magnetic order or its distortion makes unlike.", "A Bader charge is not an oxidation state: in a salt it's usually smaller, and in an alloy it also counts how the atoms share the space.", "Our own script averages the atoms' charges, and gives any maximum of the density on a bond between two like atoms of a non-metal or metalloid to those atoms.", "Electrons between the atoms, as in an electride, count as an atom's unless the density has a maximum there.", "The remaining notes are on the crystal's structure and ground state.", "r²SCAN puts the magnetic metals Cr, Fe and Co too low in energy beside many of their compounds, so one that has been made can seem unstable, most of all where that element is among its competing phases.", "r²SCAN can give a metal moments that are too large, or that the real one lacks, and can choose the wrong order."], "caution": "The crystal's structure or ground state is in some doubt; see the notes after the results.", "values": {"mean_charges_e": {"Ti": 1.33, "Co": -1.01, "Ni": -0.29}, "charges_of_unlike_sites_e": {"Co1": -1.3, "Co2": -1.28, "Co3": {"from": -0.63, "to": -0.56}}, "mean_basin_volumes_Å3": {"Ti": 9.7, "Co": 15.4, "Ni": 12.2}}, "structure": {"cell": {"a": 2.989, "c": 14.341}, "sites": [["Ti", "2g", 0, 0, 0.1046], ["Ti", "2g", 0, 0, 0.314], ["Co", "1c", 0.5, 0.5, 0], ["Co", "2h", 0.5, 0.5, 0.2081], ["Co", "2h", 0.5, 0.5, 0.4095], ["Ni", "1b", 0, 0, 0.5]], "relaxed_in": "r²SCAN", "starting_structure": "a calculated one from the Materials Project"}, "ground_state": {"method": "r²SCAN", "program": "our DFT code", "energy_above_hull_meV_per_atom": 61, "magnetic_order": "ferrimagnetic", "kind_of_order_is_decided_in_this_method": false}, "notes_on_the_results": {"notes": ["The remaining notes are on the crystal's structure and ground state.", "The magnetic order is undecided, since the lowest states are too close to rank with confidence.", "In its magnetic order, a distortion shifts atoms by up to 0.03 Å, which is averaged out in the structure that is given."]}, "run_times": {"this_property": ["Our DFT code, r²SCAN single point with Bader charges (10 atoms, 676 k-points, spin-polarised): 3.3 min on 4 vCPUs (AMD EPYC)."]}}